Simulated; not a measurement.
{"formula": "Pd4Pt5Cu2", "space_group": "C2/m", "property": "core-level shift in X-ray photoemission", "of": {"line": "Pt 4f", "reference": "platinum, in space group 225"}, "method": {"name": "r²SCAN without spin–orbit coupling, with a core electron lifted to the Fermi level on one atom in a supercell of 66 atoms, and the valence electrons relaxed (ΔSCF). Our own script subtracts the reference crystal's result", "program": "VASP 6.6.1", "known_error": "In our tests on 43 lines of metals it missed the measured shifts by 0.3 eV on average, and Pd's and Pt's in intermetallics were about 0.6 too high."}, "notes": ["The sites of Pt are numbered as the structure lists them, and a value without a site is the mean over its atoms.", "A positive shift is a higher binding energy than the reference's. The initial-state part is from the level's depth in the ground state, and the screening part is positive where the hole is screened less well than in the reference. Satellites, vibrations and surfaces are left out.", "The level's depth is from the crystal's own cell, and the screening part from two runs of the supercell with the same settings, with the hole and without. There the hole's atom is a species of its own, and the others may have softer PAW files.", "The reference was calculated at its measured structure."], "values": {"binding_energy_from_the_fermi_level_eV": 70.99, "binding_energy_shift_eV": -0.08, "initial_state_part_eV": -0.23, "screening_part_eV": 0.16, "binding_energy_from_the_fermi_level_by_site_eV": {"Pt1": 70.93, "Pt2": 71.02, "Pt3": 71.0}, "binding_energy_shift_by_site_eV": {"Pt1": -0.14, "Pt2": -0.05, "Pt3": -0.07}, "initial_state_part_by_site_eV": {"Pt1": -0.31, "Pt2": -0.2, "Pt3": -0.23}, "screening_part_by_site_eV": {"Pt1": 0.17, "Pt2": 0.15, "Pt3": 0.15}, "counted_from": "the Fermi level", "reference_counted_from": "the Fermi level"}, "structure": {"cell": {"a": 13.996, "b": 3.871, "c": 6.115, "beta": 105.43}, "sites": [["Pd", "4i", 0.1824, 0, 0.8995], ["Pd", "4i", 0.4545, 0, 0.2813], ["Pt", "2a", 0, 0, 0], ["Pt", "4i", 0.2726, 0, 0.3687], ["Pt", "4i", 0.3676, 0, 0.817], ["Cu", "4i", 0.0885, 0, 0.4524]], "relaxed_in": "r²SCAN", "starting_structure": "a calculated one from the Alexandria database"}, "ground_state": {"method": "r²SCAN", "program": "our DFT code", "energy_above_hull_meV_per_atom": 20, "magnetic_order": "none"}, "run_times": {"this_property": ["VASP, r²SCAN ground state with its core levels, 2 runs: 17 s (1 atom, 24×24×24 k-mesh) and 15 min (11 atoms, 600 k-points) on 16 vCPUs.", "VASP, r²SCAN ΔSCF core-level binding energy from a ground state and a core-hole run, 4 runs: from 4.8 min (27 atoms, 4×4×4 k-mesh) to 50 min (66 atoms, 36 k-points) on 16 vCPUs (AMD EPYC), summing to 2.3 h.", "Together these used 41 vCPU-hours.", "Its runs, timed or not, include those on its reference."]}}